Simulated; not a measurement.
{"formula": "La4IrSb", "space_group": "P2_1/m", "property": "magnetic ground state among collinear orders", "method": {"name": "r²SCAN", "program": "dft", "known_error": "On metals with no moment on V to Ni or in an f shell in our tests, it told rightly whether a magnet has a net moment or is an antiferromagnet in 4 of 7, gave moments to 7 of 18 that have no magnetic order, and made weak magnets' moments several times too large. Its competing phases and elements may have used any of our builds. Put on one zero, their energies agreed within 0.13 meV per atom in nine of ten, but about one magnetic run in fifty ended in another state."}, "notes": ["The moments are spins alone, and a site's is that within a sphere whose radius is about 0.4 of its atom's shortest bond.", "A label such as La1 counts that element's sites, in the structure's order.", "The values leave out spin–orbit coupling."], "caution": "Some of these results are doubtful; see the notes after them.", "structure": {"cell": {"a": 6.682, "b": 7.095, "c": 8.312, "beta": 93.38}, "sites": [["La", "2e", 0.0879, 0.25, 0.0738], ["La", "2e", 0.8512, 0.25, 0.6235], ["La", "4f", 0.4017, 0.5062, 0.7833], ["Ir", "2e", 0.6859, 0.25, 0.9322], ["Sb", "2e", 0.2932, 0.25, 0.449]], "relaxed_in": "r²SCAN", "starting_structure": "a calculated one from the Alexandria database"}, "values": {"magnetic_order": "antiferromagnetic", "kind_of_order_is_decided_in_this_method": true, "net_moment_μB_per_formula_unit": 0.0, "site_moments_μB": {"La1": [0.05, -0.05], "La2": [0.05, -0.05], "La3": [0.07, -0.07]}, "list_of_orders": [{"order": "the ground state's order", "energy_meV_per_magnetic_atom": -3.8}, {"order": "parallel spins", "energy_meV_per_magnetic_atom": 0}, {"order": "no moments", "energy_meV_per_magnetic_atom": 9.4}]}, "ground_state": {"method": "r²SCAN", "program": "dft", "energy_above_hull_meV_per_atom": 90}, "notes_on_the_results": {"notes": ["By their coarse meshes of k-points, the list's energies can be several meV off.", "Spins are parallel out to 3.64 Å, and opposed in all of the La3–La3 pairs at 3.76 Å and in none of the La2–La3 pairs at 3.82 Å. DFT often gives a metal weak moments that the real one lacks, so this one's may not be real.", "This is the lowest state found from 11 collinear starts. The list's distances and energies, per La, are from rougher runs with fewer k-points, on the structure relaxed from parallel spins. With the two compared states relaxed and with the full k-points, this state lies 4.4 meV per La below parallel spins. Most of the moment lies outside the spheres of the atoms that count as magnetic, so these energies aren't couplings between those atoms' spins."]}}